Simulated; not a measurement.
{"material": "amorphous SiO₂/largely crystalline HfO₂ with an oxide layer of La, at 10.9×10¹⁴ cations/cm²", "family": "thinner and thicker dipole layers between amorphous silica and largely crystalline hafnia", "design": {"dopant": "La", "codopant": null, "share": 50, "cations": 12}, "added_cations_1e14_per_cm2": {"La": 10.88}, "method": "Learned potentials made this structure. NEP89 quenched the two films, and PET-MAD relaxed them, and then, with every mass set to 25 u, melted the middle of the stack at 5000 K, held it at 3200 K for 4.5 ps, cooled it to 1400 K in 9 ps and then to 100 K, and relaxed it. r²SCAN at 500 eV (PAW, Γ point, dipole correction) then relaxed it for up to 12 steps, towards 0.12 eV/Å. Atoms tagged 0 stayed where the potentials put them, and those tagged 2 moved as one body. The undoped stacks' and crystalline oxides' values were calculated beforehand in the DFT code, with the same PAW files. A threshold shift is the vacuum step of a blank, which is the same stack with a layer of HfO₂, less this stack's. The blank's layer has as many cations as this one. What HSE06 adds to the blank is taken from a blank with eight. No cell was tested for whether bonds still join the silica to the hafnia.", "check_against_measurements": "At this dose the method failed its check. With La, Al and Y, mean shifts from the blank were 0.37 V off, where predicting no shift gives 0.29, though the three came out in the measured order. From the stack with no layer, which wasn't the check's zero, they were 0.20 V off. The measured values were interpolated or scaled from other doses, and the other elements and quantities are unchecked at this one. Measured with La alone, in other stacks: −55 mV for each 10¹⁴/cm² (Suarez-Segovia et al., IEEE Electron Device Letters), and −0.35 V from a cap of unknown dose (Sato et al., VLSI Symposium 2008).", "limits": "There is no silicon channel, gate metal or fixed charge, and the layer was put at the interface by hand. The potentials have no explicit long-range electrostatics. PET-MAD's energies favour large dipoles more than r²SCAN's do, so it probably exaggerates differences between layers. The slab's free faces can set its gap. The melt's height is fixed by an assumed volume for each oxide, which the added thickness mostly repeats.", "note": "This is one small glass. Its step scatters from glass to glass by 0.6 to 1.2 V, depending on the layer, so only the mean of many is a prediction. A state's shares are as the DFT code divides it among the atoms, and another division would give other shares.", "zero_of_the_shifts": "The blank only adds HfO₂ to HfO₂, which should shift nothing, yet its vacuum step lies 0.41 ± 0.05 V from that of the stack with no layer, for an unknown cause. So the zero of these shifts is unsure by about that much, and those from the blank were mostly more negative than the measured ones.", "threshold_shift_of_all_cells_V": {"mean": -0.911, "standard_error": 0.063, "cells": 128, "mean_from_the_stack_with_no_layer": -0.501}, "r2SCAN": {"vacuum_step_hafnia_less_silica_eV": -0.343, "slab_gap_eV": 4.04, "highest_filled_state_shares": {"O": 0.95, "Si": 0.0, "Hf": 0.04, "La": 0.0}, "lowest_empty_state_shares": {"O": 0.21, "Si": 0.03, "Hf": 0.01, "La": 0.75}, "threshold_shift_V": -1.374, "largest_force_left_eV_per_angstrom": 0.07, "dopants": {"La": {"effective_coordination_number": 5.37, "oxygen_bond_angstrom": 2.422, "share_of_its_oxygens_on_Si": 0.55, "share_of_its_oxygens_on_Hf": 0.34}}, "Si_O_Si_bridges": 39, "oxygens_on_one_Si": 18, "O_O_bonds": 0}, "structure_from_the_learned_potentials": {"cell_angstrom": [10.5, 10.5, 31.0], "elements": "O O Si O O O O O O Si Si Si Si O O Si O Si O O O Si Si O O Si O O Si O O O O Si O Si Si O O Si O O O O O O O O Si O O O Si O O O O Si Si Si Si O Si Si O O O O O Si O O Hf O O Hf O Hf Hf O O O Hf Hf O O Hf O Hf O Hf O O O Hf O Hf O O O O O Hf O O O O O O O O O O O O O O O O Hf O O Hf Hf O O O Hf O O Hf Hf O O O Hf O O Hf Hf O Hf Hf Hf La O O La La O O O La O La O La La La O O La O O O O O O La O La O O La", "tags": "110010010100100011101110111010101001111001101001011001010110000100111010212121212121211122222212111112212222111211112111111211222211222212212122111111111111111111111111111111", "positions_angstrom": [[3.213, 2.399, 12.343], [4.45, 8.578, 9.929], [0.344, 5.976, 6.223], [9.718, 9.804, 5.412], [6.69, 1.064, 12.138], [4.152, 6.838, 7.91], [7.251, 0.693, 5.296], [0.178, 7.606, 11.593], [0.529, 8.757, 7.531], [8.898, 2.442, 14.716], [0.458, 9.596, 8.903], [3.5, 6.407, 6.483], [7.266, 7.451, 15.924], [6.832, 5.11, 6.773], [0.654, 3.058, 7.955], [5.507, 4.121, 6.642], [6.855, 0.017, 9.756], [9.372, 8.593, 11.355], [2.834, 7.84, 11.856], [6.113, 8.684, 7.916], [2.218, 2.091, 9.981], [6.373, 1.332, 10.61], [3.915, 4.904, 14.695], [4.323, 5.068, 6.026], [0.949, 3.502, 12.376], [1.572, 7.565, 10.779], [4.754, 1.579, 10.37], [5.189, 3.599, 8.15], [0.731, 2.094, 9.27], [5.562, 2.706, 5.77], [6.977, 2.704, 9.957], [8.28, 10.356, 7.499], [8.004, 7.762, 11.543], [6.818, 10.139, 8.183], [4.544, 0.043, 5.38], [2.004, 2.819, 13.425], [3.308, 1.434, 11.01], [8.419, 8.587, 15.994], [9.424, 9.649, 12.599], [5.759, 1.071, 5.933], [3.595, 9.379, 7.53], [1.906, 6.115, 10.216], [8.918, 4.397, 11.925], [9.48, 6.137, 7.153], [3.358, 7.244, 18.223], [8.721, 3.647, 7.504], [3.735, 7.748, 5.521], [1.639, 8.85, 9.771], [0.486, 8.895, 5.896], [9.495, 2.128, 13.174], [9.655, 9.308, 9.882], [1.92, 6.02, 6.701], [4.563, 8.34, 8.334], [7.491, 5.173, 9.12], [1.916, 9.595, 5.452], [4.6, 3.853, 15.698], [0.292, 7.362, 5.327], [3.94, 8.993, 11.404], [9.89, 3.14, 11.936], [8.717, 0.44, 6.028], [3.476, 9.358, 5.902], [0.119, 4.393, 5.744], [10.071, 3.192, 6.739], [6.254, 4.058, 9.413], [9.642, 1.796, 6.026], [0.574, 0.648, 8.526], [3.082, 10.403, 11.459], [1.664, 1.644, 14.435], [8.536, 0.896, 15.253], [8.234, 5.179, 7.64], [4.693, 5.441, 13.352], [5.866, 0.78, 7.529], [6.666, 5.925, 24.177], [10.203, 6.508, 18.178], [4.917, 7.038, 23.886], [6.724, 6.983, 20.531], [6.665, 4.552, 25.649], [4.902, 4.231, 21.532], [1.419, 3.261, 25.277], [5.86, 7.843, 16.745], [3.168, 4.552, 25.648], [6.678, 0.437, 21.934], [8.418, 8.511, 25.273], [3.157, 1.643, 20.236], [1.42, 9.766, 23.69], [6.636, 0.796, 18.138], [8.399, 4.243, 21.571], [10.193, 3.161, 21.752], [3.166, 5.925, 24.175], [3.167, 9.802, 25.649], [10.167, 0.678, 24.173], [10.167, 4.554, 25.65], [3.167, 2.111, 25.704], [6.667, 7.361, 25.702], [8.465, 9.53, 21.583], [1.419, 4.516, 23.693], [10.153, 6.878, 20.216], [10.172, 8.381, 21.712], [5.008, 5.658, 19.98], [2.57, 4.196, 14.075], [8.384, 2.906, 19.966], [8.415, 4.516, 23.694], [8.418, 3.261, 25.277], [10.114, 5.668, 21.952], [10.167, 2.113, 25.701], [3.166, 7.361, 25.7], [4.917, 1.79, 23.887], [10.167, 7.364, 25.701], [4.906, 2.827, 19.954], [3.165, 8.406, 21.637], [8.342, 8.147, 19.933], [8.416, 9.766, 23.689], [6.664, 3.705, 17.678], [8.516, 0.348, 20.048], [3.157, 3.128, 21.743], [1.352, 0.395, 20.06], [8.417, 7.04, 23.886], [4.89, 0.312, 20.091], [5.158, 8.215, 19.956], [6.653, 1.684, 20.205], [1.333, 8.178, 19.801], [6.668, 5.659, 22.056], [10.191, 1.714, 20.307], [6.667, 0.675, 24.177], [0.495, 10.15, 16.728], [3.247, 5.66, 21.989], [10.166, 9.804, 25.643], [1.418, 8.511, 25.273], [4.917, 9.763, 23.692], [1.419, 1.793, 23.886], [4.944, 9.522, 21.62], [1.456, 4.267, 21.539], [4.918, 4.514, 23.691], [6.668, 2.111, 25.703], [6.668, 9.802, 25.648], [4.918, 8.509, 25.276], [1.489, 5.684, 20.119], [8.417, 1.792, 23.886], [3.167, 0.675, 24.177], [3.146, 6.941, 20.238], [1.417, 7.041, 23.885], [1.386, 9.531, 21.52], [10.166, 5.926, 24.177], [4.918, 3.26, 25.275], [8.77, 10.276, 17.672], [7.504, 3.245, 14.655], [6.717, 8.38, 21.964], [8.814, 4.356, 17.736], [7.187, 5.777, 12.408], [3.276, 1.134, 18.138], [9.957, 1.774, 18.238], [7.554, 6.005, 16.583], [0.467, 10.048, 14.376], [6.647, 3.138, 21.759], [4.289, 8.235, 14.674], [3.561, 6.157, 15.645], [1.355, 1.833, 17.078], [5.222, 5.513, 17.485], [1.344, 7.788, 17.286], [8.301, 5.587, 20.003], [10.148, 2.419, 10.449], [4.825, 9.766, 17.97], [5.355, 10.275, 15.43], [3.164, 0.413, 21.991], [6.81, 7.374, 14.331], [10.162, 0.411, 22.033], [5.077, 8.969, 12.514], [9.948, 3.138, 15.749], [6.072, 2.092, 16.096], [1.453, 2.903, 19.849], [3.329, 4.925, 11.435], [2.061, 8.639, 15.056], [5.467, 4.789, 10.635], [7.192, 9.878, 13.556]]}, "structure_after_r2SCAN": {"cell_angstrom": [10.5, 10.5, 31.0], "elements": "O O Si O O O O O O Si Si Si Si O O Si O Si O O O Si Si O O Si O O Si O O O O Si O Si Si O O Si O O O O O O O O Si O O O Si O O O O Si Si Si Si O Si Si O O O O O Si O O Hf O O Hf O Hf Hf O O O Hf Hf O O Hf O Hf O Hf O O O Hf O Hf O O O O O Hf O O O O O O O O O O O O O O O O Hf O O Hf Hf O O O Hf O O Hf Hf O O O Hf O O Hf Hf O Hf Hf Hf La O O La La O O O La O La O La La La O O La O O O O O O La O La O O La", "tags": "110010010100100011101110111010101001111001101001011001010110000100111010212121212121211122222212111112212222111211112111111211222211222212212122111111111111111111111111111111", "positions_angstrom": [[3.381, 2.559, 12.173], [4.455, 8.624, 9.904], [0.344, 5.976, 6.223], [9.718, 9.804, 5.412], [6.667, 1.259, 12.09], [4.152, 6.838, 7.91], [7.251, 0.693, 5.296], [0.258, 7.769, 11.682], [0.529, 8.757, 7.531], [8.974, 2.774, 14.384], [0.458, 9.596, 8.903], [3.5, 6.407, 6.483], [7.464, 7.668, 15.655], [6.832, 5.11, 6.773], [0.654, 3.058, 7.955], [5.507, 4.121, 6.642], [6.906, 0.023, 9.753], [9.365, 8.59, 11.292], [2.89, 7.901, 11.8], [6.113, 8.684, 7.916], [2.278, 2.109, 9.882], [6.416, 1.38, 10.538], [3.86, 5.081, 14.584], [4.323, 5.068, 6.026], [1.101, 3.621, 12.089], [1.586, 7.663, 10.778], [4.811, 1.54, 10.198], [5.189, 3.599, 8.15], [0.787, 2.083, 9.224], [5.562, 2.706, 5.77], [7.046, 2.714, 9.848], [8.28, 10.356, 7.499], [8.079, 7.68, 11.507], [6.818, 10.139, 8.183], [4.544, 0.043, 5.38], [2.109, 2.951, 13.178], [3.395, 1.509, 10.898], [8.545, 8.876, 15.569], [9.377, 9.801, 12.38], [5.759, 1.071, 5.933], [3.595, 9.379, 7.53], [1.849, 6.233, 10.143], [9.114, 4.566, 11.662], [9.48, 6.137, 7.153], [3.625, 7.913, 17.777], [8.721, 3.647, 7.504], [3.735, 7.748, 5.521], [1.668, 8.95, 9.78], [0.486, 8.895, 5.896], [9.618, 2.27, 12.937], [9.636, 9.205, 9.78], [1.92, 6.02, 6.701], [4.563, 8.34, 8.334], [7.486, 5.203, 9.097], [1.916, 9.595, 5.452], [4.678, 4.031, 15.471], [0.292, 7.362, 5.327], [3.95, 9.095, 11.359], [10.015, 3.277, 11.718], [8.717, 0.44, 6.028], [3.476, 9.358, 5.902], [0.119, 4.393, 5.744], [10.071, 3.192, 6.739], [6.281, 4.068, 9.39], [9.642, 1.796, 6.026], [0.574, 0.648, 8.526], [3.091, 10.506, 11.427], [1.769, 1.736, 14.126], [8.445, 1.328, 15.03], [8.234, 5.179, 7.64], [4.63, 5.731, 13.294], [5.866, 0.78, 7.529], [6.945, 6.404, 23.676], [10.414, 6.809, 17.756], [5.197, 7.517, 23.385], [6.999, 7.46, 20.06], [6.944, 5.031, 25.148], [5.166, 4.699, 21.048], [1.698, 3.74, 24.776], [6.128, 8.007, 16.57], [3.447, 5.031, 25.147], [6.941, 0.91, 21.436], [8.697, 8.99, 24.772], [3.432, 2.111, 19.744], [1.699, 10.245, 23.189], [6.875, 1.122, 17.718], [8.66, 4.694, 21.091], [10.475, 3.635, 21.267], [3.445, 6.404, 23.673], [3.446, 10.281, 25.148], [10.446, 1.157, 23.672], [10.446, 5.033, 25.149], [3.447, 2.59, 25.203], [6.947, 7.84, 25.201], [8.725, 9.995, 21.103], [1.698, 4.995, 23.192], [10.408, 7.324, 19.755], [10.413, 8.847, 21.245], [5.279, 6.129, 19.505], [2.573, 4.312, 13.928], [8.682, 3.357, 19.498], [8.695, 4.995, 23.193], [8.697, 3.74, 24.776], [10.416, 6.132, 21.45], [10.447, 2.592, 25.2], [3.446, 7.84, 25.198], [5.197, 2.268, 23.385], [10.447, 7.843, 25.2], [5.153, 3.338, 19.415], [3.408, 8.896, 21.168], [8.614, 8.624, 19.416], [8.695, 10.245, 23.188], [6.966, 3.885, 17.251], [8.774, 0.823, 19.595], [3.432, 3.598, 21.248], [1.636, 0.845, 19.548], [8.696, 7.519, 23.384], [5.142, 0.798, 19.633], [5.396, 8.661, 19.572], [6.905, 2.137, 19.664], [1.556, 8.609, 19.359], [6.929, 6.127, 21.569], [10.468, 2.164, 19.846], [6.946, 1.154, 23.675], [0.659, 10.371, 16.288], [3.523, 6.143, 21.494], [10.446, 10.283, 25.142], [1.698, 8.99, 24.772], [5.196, 10.242, 23.191], [1.698, 2.272, 23.385], [5.212, 10.01, 21.151], [1.735, 4.735, 21.03], [5.197, 4.993, 23.19], [6.947, 2.59, 25.201], [6.947, 10.281, 25.147], [5.197, 8.988, 24.774], [1.804, 6.129, 19.584], [8.696, 2.271, 23.384], [3.446, 1.154, 23.676], [3.408, 7.452, 19.772], [1.696, 7.52, 23.383], [1.636, 9.993, 21.031], [10.446, 6.405, 23.676], [5.197, 3.739, 24.774], [8.971, 10.589, 17.291], [7.653, 3.701, 14.147], [7.012, 8.848, 21.49], [9.154, 4.634, 17.344], [7.304, 5.659, 12.484], [3.571, 1.57, 17.652], [10.195, 2.138, 17.782], [7.859, 6.223, 16.228], [0.615, 10.139, 13.972], [6.903, 3.603, 21.23], [4.428, 8.252, 14.514], [3.454, 6.264, 15.595], [1.596, 2.056, 16.653], [5.537, 5.625, 17.207], [1.57, 7.985, 16.822], [8.544, 6.041, 19.553], [10.179, 2.404, 10.343], [4.992, 10.057, 17.571], [5.492, 10.42, 15.198], [3.424, 0.894, 21.501], [6.861, 7.51, 14.128], [10.447, 0.88, 21.538], [5.125, 9.106, 12.415], [10.076, 3.476, 15.336], [6.218, 2.293, 15.709], [1.713, 3.359, 19.353], [3.371, 5.128, 11.324], [2.21, 8.759, 14.629], [5.506, 4.748, 10.638], [7.241, 9.993, 13.407]]}, "run_times": ["melt and quench of 2 cells with the learned potential PET-MAD, 64 runs (174 atoms): 2,395 to 6,739 s each on 4 vCPUs (AMD EPYC, Intel Xeon).", "r²SCAN relaxation, 128 runs (174 atoms): 139 to 1,175 s each on 16 vCPUs (AMD EPYC, Intel Xeon).", "HSE06 single point, 4 runs (174 atoms): 492 to 1,382 s each on 16 vCPUs (AMD EPYC, Intel Xeon)."]}